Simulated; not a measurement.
{"formula": "NiWO4", "space_group": "P2/c", "property": "a calculation that gave no result", "of": "the optical frequencies, with the atoms that move in each", "method": {"name": "lattice dynamics at Γ, starting from the crystal as relaxed in AM05", "program": "VASP 6.6.1", "in_general": "The harmonic frequencies at the zone centre of the primitive cell are calculated in the ground state's own method and magnetic order, for a metal or an insulator. They leave out the longitudinal shift, anharmonicity and the rest of the zone, so they can't show that a crystal is stable. Against 15 or more crystals' measurements, r²SCAN's and HSE06's highest frequency was typically 2 or 3% off, more if soft. Our DFT code gives the force constants, or VASP the forces on displaced atoms, from which our own scripts take them. The scripts impose the crystal's symmetry and the acoustic sum rule, and find the modes."}, "notes": ["Its times may leave out other runs that it had begun."], "structure": {"cell": {"a": 4.534, "b": 5.619, "c": 4.893, "beta": 90}, "sites": [["Ni", "2e", 0, 0.1526, 0.25], ["W", "2f", 0.5, 0.6772, 0.25], ["O", "4g", 0.2374, 0.1207, 0.5928], ["O", "4g", 0.2765, 0.3899, 0.0723]], "relaxed_in": "AM05", "starting_structure": "a measured one from the Crystallography Open Database"}, "notes_on_the_results": {"notes": ["VASP's energy converged, but its forces still moved by over 0.0005 eV/Å between restarts, which our script counted as an unconverged SCF. That test of ours is probably too strict here."]}, "run_times": {"this_calculation": ["VASP, AM05 forces in one displaced cell for Γ phonons, 3 runs (24 atoms, 100 k-points, spin-polarised): 77 to 88 min each on 16 vCPUs, summing to 4.1 h.", "VASP, AM05 forces in one displaced cell for Γ phonons, with its SCF unconverged (24 atoms, 100 k-points, spin-polarised): 89 min on 16 vCPUs (Intel Xeon).", "Together these used 89 vCPU-hours."]}}